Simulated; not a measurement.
{"formula": "Y5InTe4", "space_group": "I4/m", "property": "Bader charges", "method": {"name": "r²SCAN+rVV10, with Bader's analysis of the density", "program": "our DFT code", "known_error": "In our tests on over 100 crystals, our DFT code's and VASP's mean charges of an element differed by 0.01 e in the median, and by about 0.3 e at most, in perchlorates, where our DFT code's match a calculation with all the electrons."}, "notes": ["A Bader charge is not an oxidation state: in a salt it's usually smaller, and in an alloy it also counts how the atoms share the space.", "Our own script averages the atoms' charges, and gives any maximum of the density on a bond between two like atoms of a non-metal or metalloid to those atoms.", "Electrons between the atoms, as in an electride, count as an atom's unless the density has a maximum there.", "The values leave out spin–orbit coupling."], "structure": {"cell": {"a": 9.756, "c": 6.146}, "sites": [["Y", "2a", 0, 0, 0], ["Y", "8h", 0.2099, 0.4021, 0], ["In", "2b", 0, 0, 0.5], ["Te", "8h", 0.0959, 0.6973, 0]], "relaxed_in": "r²SCAN+rVV10", "starting_structure": "a calculated one from the Alexandria database"}, "values": {"mean_charges_e": {"Y": 1.65, "In": -2.08, "Te": -1.54}, "mean_basin_volumes_Å3": {"Y": 17.4, "In": 41.6, "Te": 40.9}}, "ground_state": {"method": "r²SCAN+rVV10", "program": "our DFT code", "energy_above_hull_meV_per_atom": 0, "magnetic_order": "none"}, "run_times": {"this_property": ["Our DFT code, r²SCAN+rVV10 single point with Bader charges (10 atoms, 320 k-points): 11 s on 16 vCPUs (AMD EPYC)."]}}